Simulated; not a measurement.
{"formula": "NaY(SeO3)2", "space_group": "Pna2_1", "property": "orbital make-up of the electronic states", "method": {"name": "r²SCAN, with Löwdin's projections of the states", "program": "our DFT code", "known_error": "In our tests on 61 crystals, our DFT code and VASP agreed within 0.05 eV on a centre and 1 point on a share nine times in ten, but another choice of orbitals often changes a share by 10 to 60% of itself, and typically moves a centre by 0.1 eV, or by 0.3 for an early metal's d and 0.7 for a metal's p."}, "notes": ["Our DFT code projects the states on free atoms' orbitals, made orthogonal by Löwdin's method, and our own script averages over energy, so counts and shares are approximate.", "A shell's centre is the mean energy of the middle 80% of its filled states, over all its element's atoms, and its marks are the means around their 10% and 90% points. Its count includes its share of the bonds, so a formally empty shell has one too.", "What a shell has below the lowest energy that is counted, as in the 2s bands of N, O and F, is left out, so its count can be short.", "Energies are from the valence-band top, and states are counted down to −12 eV. A shell may have gaps between its marks, so its centre is a mean and needn't be a level. Weight in a distant band can pull a mark far out, and the centre too.", "The shares of the highest filled and the lowest empty state are means over any states that are degenerate with them. Those within 0.3 eV can differ, since a flatter band nearby can outweigh that state.", "The rest of the states lies in shells that aren't named, such as most elements' outer s, or in no orbital, as between the atoms. Most metals' empty p shells aren't projected on, so their neighbours' counts and shares take in part of that weight.", "The d shell of Y is wide enough to take in part of the neighbours' states, so its weight in the filled states can be too high.", "These states are calculated without spin–orbit coupling, which would split Se 4p.", "The remaining notes are on the crystal's structure and ground state.", "The gap in r²SCAN is typically 20 to 30% too narrow, by our tests."], "values": {"filled_shells": {"Y 4d": {"electrons_per_atom": 1.1, "centre_eV": -3.3, "lower_mark_eV": -6.8, "upper_mark_eV": -1.2}, "Se 4p": {"electrons_per_atom": 2.1, "centre_eV": -4.8, "lower_mark_eV": -6.2, "upper_mark_eV": -1.2}, "O 2p": {"electrons_per_atom": 4.9, "centre_eV": -2.55, "lower_mark_eV": -5.8, "upper_mark_eV": -0.8}}, "shares_within_0.3_eV_of_the_valence_band_top_percent": {"O 2p": 72, "Se 4p": 13, "Y 4d": 1, "the rest": 14}, "shares_within_0.3_eV_of_the_conduction_band_bottom_percent": {"Se 4p": 47, "O 2p": 24, "Y 4d": 9, "the rest": 20}, "shares_of_the_highest_filled_state_percent": {"O 2p": 73, "Se 4p": 12, "the rest": 14}, "shares_of_the_lowest_empty_state_percent": {"Se 4p": 49, "O 2p": 23, "Y 4d": 9, "the rest": 19}}, "structure": {"cell": {"a": 12.778, "b": 8.523, "c": 5.398}, "sites": [["Na", "4a", 0.1188, 0.0105, 0], ["Y", "4a", 0.0845, 0.6764, 0.4484], ["Se", "4a", 0.0816, 0.2651, 0.5027], ["Se", "4a", 0.2029, 0.4694, 0.9554], ["O", "4a", 0.0153, 0.1481, 0.7017], ["O", "4a", 0.0155, 0.4353, 0.5864], ["O", "4a", 0.028, 0.2186, 0.2267], ["O", "4a", 0.1732, 0.9059, 0.403], ["O", "4a", 0.1999, 0.6289, 0.7667], ["O", "4a", 0.215, 0.5482, 0.2451]], "relaxed_in": "r²SCAN", "starting_structure": "a measured one from the Crystallography Open Database"}, "ground_state": {"method": "r²SCAN", "program": "our DFT code", "energy_above_hull_meV_per_atom": 0, "magnetic_order": "none"}, "run_times": {"this_property": ["Our DFT code, r²SCAN single point with density of states (40 atoms, 45 k-points, 385-point k-mesh for the density of states): 2.8 min on 16 vCPUs (AMD EPYC)."]}}